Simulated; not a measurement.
{"formula": "ZrTiS4", "space_group": "P-3m1", "property": "relaxed structure and formation energy", "method": {"name": "r²SCAN+rVV10", "program": "dft", "known_error": "On layered crystals in our tests, it missed measured formation enthalpies by 0.08 eV per atom and volumes by 1.9% on average. Its competing phases and elements may have used any of our builds. Put on one zero, their energies agreed within 0.13 meV per atom in nine of ten, but about one magnetic run in fifty ended in another state."}, "notes": ["A learned potential took the relaxation's first steps, and DFT finished it. No distortion of lower symmetry was looked for, except any that an order of spins or orbitals brings, so the crystal may be unstable against one.", "The hull is built from a list of measured and predicted phases of these elements, in the same method. Most of those were relaxed by a learned potential and then loosely by DFT, which in a few left the potential's cell as it was.", "In our tests the cohesive energies of 22 transition metals missed by 0.4 eV per atom on average, and a compound carries its elements' errors in proportion.", "A label such as S1 counts that element's sites, in the structure's order.", "Through its 6 S, Zr shares edges with 6 Zr. Through its 6 S, Ti shares edges with 6 Ti.", "The formation energy is relative to ω-Zr (lower in r²SCAN+rVV10 than its usual form), ω-Ti (lower in r²SCAN+rVV10 than its usual form) and orthorhombic S₈.", "The relaxed crystal is itself among the listed phases, one from the Materials Project."], "caution": "Some of these results are doubtful; see the notes after them.", "structure": {"cell": {"a": 3.553, "c": 11.576}, "sites": [["Zr", "1a", 0, 0, 0], ["Ti", "1b", 0, 0, 0.5], ["S", "2d", "1/3", "2/3", 0.1294], ["S", "2d", "1/3", "2/3", 0.6164]], "relaxed_in": "r²SCAN+rVV10", "before_relaxation": {"source": "a calculated one from the Materials Project", "space_group": "P-3m1", "cell": {"a": 3.571, "c": 12.296}, "sites": [["Zr", "1a", 0, 0, 0], ["Ti", "1b", 0, 0, 0.5], ["S", "2d", "1/3", "2/3", 0.1234], ["S", "2d", "1/3", "2/3", 0.6102]]}}, "values": {"formation_energy_eV_per_atom": -1.624, "energy_above_hull_meV_per_atom": 32, "cohesive_energy_eV_per_atom": 5.49, "band_gap_eV": 0.54, "gap_is_direct": false, "least_direct_gap_eV": 0.66, "density_g_per_cm3": 3.51, "volume_Å3_per_atom": 21.09, "magnetic_order": "none", "dimensions_of_bonding": 2, "is_polar": false, "nearest_neighbours_Å": {"Ti–S": 2.45, "Zr–S": 2.54}, "neighbours": {"Zr": "6 S at 2.54 Å [ZrS₆ octahedron]", "Ti": "6 S at 2.45 Å [TiS₆ octahedron]", "S1": "3 Zr at 2.54 Å", "S2": "3 Ti at 2.45 Å"}, "shortest_distances_of_other_pairs_Å": {"Zr–Zr": 3.55, "Ti–Ti": 3.55}, "lowest_mixture_of_other_formulas": [{"formula": "TiS2", "space_group": "P-3m1", "share_of_atoms": 0.5, "formation_energy_eV_per_atom": -1.515, "structure_is_from": "the Materials Project"}, {"formula": "ZrS2", "space_group": "P-3m1", "share_of_atoms": 0.5, "formation_energy_eV_per_atom": -1.796, "structure_is_from": "the Materials Project"}], "energy_above_that_mixture_meV_per_atom": 32}, "notes_on_the_results": {"notes": ["With a gap as narrow as this crystal's, r²SCAN+rVV10 can put the wrong valley lowest, as it does in Ge.", "The strongest bonds, judged by their lengths, form layers, and the shortest contact between those is S–S at 3.59 Å.", "Another structure of this formula, one built by analogy in space group P2/m, lies 9 meV per atom below the crystal. That structure has a formation energy of −1.632 eV per atom and 21.1 Å³ per atom, and is listed with 6 atoms in its primitive cell. On its own mesh of k-points, that structure's gap is 0.6 eV in r²SCAN+rVV10 (a full calculation, which looks between those k-points, may find it up to 1 eV narrower, or closed).", "No moments survive from a start with parallel spins.", "The band gap is indirect, from a point near k = (0.05, 0.05, 0) to M. The least direct gap lies at Γ. Here k is in the reciprocal axes of the conventional cell.", "At its size, the gap in r²SCAN+rVV10 is typically 20 to 40% too narrow, by our tests, and can be under half the real one."]}, "run_times": {"relaxation_and_ground_state": ["The learned potential PET-MAD, first guess at the structure, which DFT may not use (6 atoms): 16 s on 4 vCPUs (Intel Xeon).", "r²SCAN+rVV10 single point, 2 runs (6 atoms): 5 s (98 k-points, spin-polarised) and 10 s (432 k-points) on 4 vCPUs.", "r²SCAN+rVV10 relaxation, 2 runs (6 atoms): 9 s (432 k-points, 4 steps) and 11 s (192 k-points, 7 steps) on 4 vCPUs (Intel Xeon 6975P-C).", "r²SCAN+rVV10 single point with band energies, 3 runs (6 atoms, 225 k-points): from 3 s (bands at 19 k-points) to 16 s (bands at 112 k-points) on 4 vCPUs (Intel Xeon), summing to 26 s.", "Together these used 5.1 vCPU-minutes."]}}